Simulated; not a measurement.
{"formula": "Ca2Ru2O7", "space_group": "Fd-3m", "property": "core-level binding energy in X-ray photoemission", "of": {"line": "Ca 2p3/2"}, "method": {"name": "HSE06 without the valence electrons' spin–orbit coupling, with a core electron taken out of one atom in a supercell of 88 atoms, and the valence electrons relaxed (ΔSCF)", "program": "dft", "known_error": "In our tests without moments, this calculation in HSE06 missed 25 measured lines of B to Ti by 0.45 eV on average, mostly on the low side."}, "notes": ["The spins were started in the crystal's antiferromagnetic order.", "Counted from the valence band's top, an energy tells as much of that top as of the atom's charge, and a spectrum that is counted from the Fermi level would lie higher.", "The energies are the calculation's own, with no measured line to set their scale. In the supercell, the DFT code's search for a lower state of the electrons was off. Satellites, vibrations and surfaces are left out.", "The remaining notes are on the crystal's structure and ground state.", "A real form can lie above another if it is made at high pressure or temperature. DFT can also misrank two forms, as r²SCAN puts rutile above anatase, and hcp Co above bcc.", "r²SCAN can choose the wrong magnetic order, or give one to a crystal that really has none."], "caution": "Some of these results are doubtful; see the notes after them.", "structure": {"origin_choice": 2, "cell": {"a": 10.196}, "sites": [["Ca", "16c", 0, 0, 0], ["Ru", "16d", 0.5, 0.5, 0.5], ["O", "8a", 0.125, 0.125, 0.125], ["O", "48f", 0.4311, 0.125, 0.125]], "relaxed_in": "r²SCAN", "starting_structure": "a calculated one from the Materials Project"}, "values": {"binding_energy_from_the_valence_band_top_eV": null, "counted_from": "the valence band's top"}, "ground_state": {"method": "r²SCAN", "program": "dft", "energy_above_hull_meV_per_atom": 9, "magnetic_order": "antiferromagnetic"}, "notes_on_the_results": {"notes": ["The hole leaves the supercell charged, and the permittivity with which that is corrected for couldn't be calculated. So the energies are too low, by up to about 1.5 eV in a supercell of the usual size, and aren't counted as this crystal's values. The range over the sites needs no such correction.", "These are the figures that aren't counted. Ca 342.46 eV. The same calculation in plain r²SCAN gives 345.55 eV. Part of that difference is the core's own, and alike in all of the element's crystals.", "The remaining notes are on the crystal's structure and ground state.", "The crystal lies 9 meV per atom above another structure of this formula, one built by analogy with a form of Ca₂Os₂O₇, in space group Ima2.", "In its magnetic order, a distortion shifts atoms by up to 0.05 Å, which is averaged out in the structure that is given.", "Without a U, the gap in r²SCAN of a compound with moments on an open d shell can be several times too narrow.", "The ground state leaves out spin–orbit coupling, which is strong on Ru, and can change or remove the moments, and with them the order and any gap."]}, "run_times": {"this_property": ["HSE06 single point (44 atoms, 16 k-points, spin-polarised): 99 s on 16 vCPUs (AMD EPYC).", "PBEsol+U DFPT permittivity and Born charges with their ground state (44 atoms, 64 k-points, 240-point k-mesh for the field's response in a reduced basis, spin-polarised): 26 min on 32 vCPUs (Intel Xeon).", "HSE06 ΔSCF core-level binding energy from a ground state and a core-hole run (88 atoms, 8 k-points, spin-polarised): 60 min on 32 vCPUs (Intel Xeon).", "r²SCAN single point (44 atoms, 16 k-points, spin-polarised): 39 s on 4 vCPUs (AMD EPYC).", "r²SCAN ΔSCF core-level binding energy from a ground state and a core-hole run (88 atoms, 8 k-points, spin-polarised): 3.7 min on 16 vCPUs (AMD EPYC).", "Together these used 47 vCPU-hours."]}}